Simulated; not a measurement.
{"material": "amorphous Si₆₀B₃₄P₆ oxide", "family": "silicate glasses and oxynitrides", "design": {"base": "Si", "second": "B", "second_percent": 34, "third": "P", "third_percent": 6, "fourth": null, "fourth_percent": 0, "nitrogen": 0}, "nominal_atomic_percent": {"B": 11.89, "O": 65.03, "P": 2.1, "Si": 20.98}, "method": "One cell of this glass, which learned potentials quenched from the melt and DFT then relaxed. One cell's values scatter about the glass's. Springs kept the hot anions from pairing. So fast a quench leaves more disorder than a real glass has, and the composition may really crystallise or unmix. VASP then calculated the cells in r²SCAN+rVV10 at one k-point, without spin. A cell counts as relaxed if no force is over 0.15 eV/Å. A learned potential proposes how the ions follow a strain or a field, and directions in which it slides are pinned. That can leave one cell's modulus a fifth too high. The moduli are Voigt's averages, an upper bound. Neighbours are counted within 1.32 times the cation's usual distance to its three nearest anions, and their means are over the cations. The mean bond length averages each kind of bond's median. The formation energy is from the elements' crystals and molecules, whose runs had their own cutoff and k-meshes, with no correction. The electrons' responses are plain r²SCAN's. The spectrum is of independent electrons on a finer mesh, with the empty bands raised by HSE06's shift. Tauc's line is fitted where α is 30,000 to 200,000 per cm, and no gap is given where it ends well below the cells' lowest transitions. The index is at 633 nm, from ε∞ in a finite field, with that spectrum's dispersion.", "check_against_measurements": {"summary": "Against measurements on dense films and bulk glasses of oxides and oxynitrides, this method's mean error, and its root-mean-square error in a change, were: density 1% low and 5% (45 cases); Young's modulus 18% low and 21% (29 cases); index 1% high and 3% (34 cases); dielectric constant κ 3% low and 37% (76 cases); Tauc gap 13% low and 23% (31 cases, and 1 with no value). Over amorphous materials of all sorts, they were 1% high and 2% for 50 bond lengths, and 1% high and 13% for 53 coordination numbers. No formation energy or thermal conductivity was compared.", "properties": {"density": {"bar": "met", "least_change_taken_as_resolved": "12%"}, "Young's modulus": {"bar": "missed, with an error in a change of 21% (23% among films), against a bar of 11% and 64% for predicting no change", "least_change_taken_as_resolved": "26%"}, "refractive index": {"bar": "missed, with an error in a change of 4.1% among films, against a bar of 3.5% and 19% for predicting no change", "least_change_taken_as_resolved": "7%"}, "dielectric constant κ": {"bar": "missed, with an error in a change of 37% (45% among films), against a bar of 15% and 90% for predicting no change", "least_change_taken_as_resolved": "45%"}, "Tauc gap": {"bar": "missed, with an error in a change of 23%, against a bar of 9% and 39% for predicting no change", "least_change_taken_as_resolved": "26%"}, "mean bond length": {"bar": "missed, with an error in a change of 2.7% among films, against a bar of 2% and 22% for predicting no change", "least_change_taken_as_resolved": "4%"}, "mean coordination number": {"bar": "missed, with an error in a change of 13% (15% among films), against a bar of 10% and 69% for predicting no change", "least_change_taken_as_resolved": "17%"}}}, "atoms_in_the_cell": {"B": 12, "O": 65, "P": 2, "Si": 21}, "density_g_per_cm3": 2.177, "youngs_modulus_gpa": 54.32, "mean_coordination": 3.686, "mean_bond_length_angstrom": 1.544, "formation_energy_ev_per_atom": -2.787, "bulk_modulus_gpa": 35.285, "shear_modulus_gpa": 21.843, "failures": [], "structure_from_the_learned_potential": {"cubic_cell_side_angstrom": 11.152, "positions_angstrom": {"B": [[1.323, 0.225, 8.308], [9.514, 7.278, 9.914], [9.308, 2.311, 1.986], [3.224, 4.777, 1.82], [10.952, 4.473, 7.37], [2.326, 2.501, 8.772], [1.095, 5.238, 5.225], [10.551, 8.23, 5.099], [10.83, 6.478, 3.247], [3.477, 9.854, 2.638], [9.257, 1.127, 10.945], [0.413, 1.3, 4.378]], "O": [[0.392, 5.575, 4.167], [10.306, 1.317, 4.898], [8.499, 3.865, 9.793], [8.087, 2.36, 7.719], [5.001, 4.869, 4.815], [5.724, 0.52, 4.006], [6.135, 0.372, 11.044], [0.872, 2.269, 3.556], [1.95, 9.351, 6.254], [0.471, 0.14, 7.237], [3.601, 6.019, 2.18], [10.347, 4.982, 0.171], [3.339, 7.988, 8.133], [2.001, 10.233, 8.703], [9.501, 1.399, 9.623], [7.856, 2.162, 5.11], [4.299, 7.4, 4.967], [10.59, 7.481, 10.705], [7.276, 4.594, 3.537], [3.578, 10.862, 1.684], [2.428, 5.544, 5.466], [5.709, 2.365, 6.676], [3.364, 2.481, 7.868], [2.326, 1.819, 1.408], [9.536, 7.82, 8.578], [10.682, 5.715, 8.038], [9.572, 2.14, 0.662], [0.789, 7.877, 8.023], [9.498, 3.502, 2.596], [3.391, 8.576, 2.233], [10.779, 7.825, 3.883], [10.464, 3.378, 8.0], [3.461, 1.758, 3.847], [3.37, 4.308, 0.542], [10.27, 7.293, 6.177], [6.959, 10.248, 2.125], [8.19, 10.816, 4.474], [6.855, 6.726, 5.055], [4.007, 0.52, 6.117], [8.824, 1.275, 2.713], [7.014, 9.041, 10.925], [3.583, 10.207, 3.939], [0.509, 4.437, 6.244], [4.644, 9.642, 10.049], [3.737, 5.698, 9.484], [9.445, 6.073, 3.021], [4.544, 5.93, 7.084], [1.355, 10.865, 0.386], [6.242, 9.217, 4.552], [3.544, 0.836, 10.685], [7.893, 4.901, 1.08], [1.536, 5.941, 10.803], [5.728, 7.417, 2.764], [10.602, 9.533, 5.521], [1.504, 1.422, 8.921], [5.072, 0.636, 8.578], [2.683, 3.998, 2.793], [1.226, 0.252, 4.722], [5.683, 7.44, 9.061], [2.07, 3.627, 9.508], [7.265, 4.405, 6.199], [4.89, 7.466, 0.337], [0.399, 6.593, 1.974], [8.489, 6.446, 10.18], [8.682, 11.097, 0.188]], "P": [[10.614, 7.213, 7.662], [2.571, 0.44, 0.711]], "Si": [[6.622, 5.126, 4.899], [6.796, 10.481, 3.73], [8.786, 4.997, 10.898], [0.748, 10.4, 5.902], [2.091, 8.886, 7.795], [4.395, 7.364, 1.856], [4.865, 0.084, 10.076], [0.158, 6.268, 0.445], [3.981, 5.907, 5.557], [9.186, 2.771, 8.815], [4.344, 6.747, 8.44], [7.231, 10.486, 0.536], [4.529, 1.495, 7.316], [7.238, 2.807, 6.444], [2.354, 2.439, 2.915], [2.667, 4.88, 10.35], [5.62, 8.383, 10.385], [8.811, 1.146, 4.331], [4.179, 0.475, 4.497], [8.564, 4.83, 2.584], [5.778, 7.71, 4.356]]}}, "structure_relaxed_by_dft": {"cubic_cell_side_angstrom": 11.158, "positions_angstrom": {"B": [[1.32, 0.223, 8.329], [9.497, 7.292, 9.921], [9.344, 2.326, 1.997], [3.188, 4.773, 1.799], [10.968, 4.477, 7.384], [2.302, 2.519, 8.759], [1.106, 5.232, 5.223], [10.573, 8.236, 5.105], [10.86, 6.489, 3.248], [3.463, 9.842, 2.647], [9.299, 1.121, 10.963], [0.405, 1.302, 4.395]], "O": [[0.397, 5.573, 4.169], [10.301, 1.308, 4.905], [8.509, 3.851, 9.816], [8.096, 2.358, 7.742], [5.023, 4.865, 4.81], [5.726, 0.518, 4.003], [6.147, 0.375, 11.04], [0.869, 2.28, 3.585], [1.953, 9.351, 6.268], [0.475, 0.137, 7.249], [3.596, 6.008, 2.144], [10.358, 5.01, 0.154], [3.329, 7.974, 8.145], [2.004, 10.236, 8.719], [9.54, 1.4, 9.639], [7.849, 2.15, 5.142], [4.308, 7.392, 4.962], [10.561, 7.513, 10.726], [7.338, 4.59, 3.574], [3.529, 10.842, 1.679], [2.443, 5.531, 5.456], [5.709, 2.374, 6.706], [3.343, 2.488, 7.854], [2.287, 1.792, 1.424], [9.53, 7.818, 8.573], [10.703, 5.726, 8.045], [9.637, 2.122, 0.682], [0.776, 7.888, 8.036], [9.552, 3.524, 2.592], [3.418, 8.56, 2.255], [10.817, 7.833, 3.889], [10.473, 3.385, 8.014], [3.461, 1.758, 3.838], [3.284, 4.295, 0.519], [10.289, 7.299, 6.187], [6.958, 10.26, 2.111], [8.189, 10.818, 4.467], [6.866, 6.728, 5.067], [4.009, 0.531, 6.116], [8.808, 1.316, 2.732], [7.023, 9.051, 10.914], [3.577, 10.218, 3.944], [0.52, 4.448, 6.256], [4.64, 9.654, 10.065], [3.747, 5.694, 9.488], [9.468, 6.1, 3.017], [4.552, 5.931, 7.082], [1.345, 10.877, 0.331], [6.235, 9.213, 4.518], [3.549, 0.848, 10.718], [7.92, 4.894, 1.096], [1.52, 5.986, 10.758], [5.741, 7.373, 2.761], [10.612, 9.538, 5.532], [1.504, 1.427, 8.931], [5.046, 0.642, 8.588], [2.671, 3.996, 2.788], [1.222, 0.25, 4.733], [5.688, 7.451, 9.057], [2.032, 3.663, 9.463], [7.27, 4.406, 6.225], [4.904, 7.479, 0.335], [0.424, 6.591, 1.967], [8.479, 6.446, 10.182], [8.697, 11.105, 0.191]], "P": [[10.617, 7.217, 7.671], [2.552, 0.433, 0.706]], "Si": [[6.645, 5.123, 4.914], [6.797, 10.486, 3.716], [8.791, 5.001, 10.905], [0.753, 10.403, 5.914], [2.091, 8.886, 7.813], [4.405, 7.348, 1.852], [4.861, 0.092, 10.089], [0.16, 6.301, 0.432], [3.993, 5.897, 5.552], [9.203, 2.766, 8.83], [4.351, 6.744, 8.443], [7.243, 10.494, 0.525], [4.516, 1.505, 7.322], [7.238, 2.806, 6.472], [2.341, 2.441, 2.918], [2.635, 4.899, 10.325], [5.623, 8.394, 10.383], [8.803, 1.148, 4.346], [4.179, 0.478, 4.497], [8.603, 4.841, 2.597], [5.786, 7.7, 4.348]]}}, "run_times": ["melt and quench on the learned potential PET-MAD-S 1.6 (with VASP's single points, to correct its pressure), 6 runs (100 atoms): 6,182 to 6,832 s each on 4 vCPUs (AMD EPYC).", "r²SCAN+rVV10 relaxation in VASP, 6 runs (100 atoms): 322 to 499 s each on 16 vCPUs (AMD EPYC).", "r²SCAN response to a field in VASP, 4 runs (100 atoms): 1,145 to 1,957 s each on 16 vCPUs (AMD EPYC).", "r²SCAN+rVV10 force constants in VASP, 4 runs (100 atoms): 350 to 1,058 s each on 16 vCPUs (AMD EPYC, Intel Xeon).", "r²SCAN+rVV10 elastic constants in VASP, 5 runs (100 atoms): 1,017 to 1,250 s each on 16 vCPUs (AMD EPYC).", "HSE06 levels in VASP, 4 runs (100 atoms): 109 to 164 s each on 16 vCPUs (AMD EPYC, Intel Xeon).", "r²SCAN optical spectrum in VASP, 4 runs (100 atoms): 325 to 1,062 s each on 16 vCPUs (AMD EPYC, Intel Xeon).", "r²SCAN response to a field in VASP (again, by damped steps, as the Born charges had missed their sum rule), 3 runs (100 atoms): 1,263 to 2,588 s each on 16 vCPUs (AMD EPYC, Intel Xeon).", "r²SCAN+rVV10 elastic constants in VASP, with no result: 1,216 s on 16 vCPUs (AMD EPYC)."]}